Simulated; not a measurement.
{"molecule": "LuS", "what": "How lutetium monosulfide ionises, takes up an electron and breaks into ions, in the gas", "formula": "LuS", "about": "Each species is calculated as one molecule in vacuum, in its lowest form found. Molecules are chosen to fill series, and some have never been made.", "series": ["The ions of MS, in the gas", "Ions by the loss of S from MS, in the gas"], "method": {"program": "PySCF 2.15.1, with density fitting. Our own code converges most of its orbitals, by direct minimisation, moves the atoms, and does some of its sums in a faster order.", "structures": "Relaxed in ωB97X-D3(BJ) and def2-TZVP (def2-SVP on C and H past 12 atoms), with core potentials beyond Kr, and with diffuse s and p functions for an anion. Differences of its forces gave the harmonic vibrations. Hirshfeld's charges and spins rest on spherical, spin-restricted Hartree–Fock atoms in their ground configurations, with fractional fillings.", "search": "A neutral's shapes, conformers and spins were searched with the learned potential OrbMol-v2, and then with DFT. Each ion was relaxed in its likely spins, first in def2-SVP, from the neutral's structure, from forms that the potential proposed and, with up to 8 atoms, from stretched and bent ones. It's the lowest form that any start reached, even if its bonds changed. Other isomers weren't searched for, and may lie lower.", "energies": "Differences of single points on those structures, with all electrons and scalar relativity (X2C), in x2c-TZVPPall with diffuse s, p and d functions (on H, x2c-TZVPall with a diffuse s). Each electronic state is the lowest found in ωB97X-D3(BJ), and the other methods start from it. Open shells are unrestricted, and so is a singlet where that was found to lower it. The main method is ωB97M-V, whose VV10 term is added after convergence, and B2GP-PLYP is a double hybrid. Each species has the spin that is lowest in ωB97M-V, unless all three other functionals put another lower. PBE0, and r²SCAN more so, tend to spread a hole or an extra electron too widely, which makes such ions too stable. An anion counts only if it holds its electron, in ωB97M-V and at its own structure, since the energy of one that doesn't depends on the basis.", "CCSD(T)": "On BHandHLYP's determinant of the same state, in x2c-QZVPPall with diffuse s to f functions (on H, x2c-TZVPPall with diffuse s and p). The empty orbitals are cut to the natural ones with fillings over about 10⁻⁴, and MP2 adds the rest. The valence is correlated, with the outer core of groups 1 to 12 and the filled d shell of groups 13 and 14. It isn't extrapolated to a complete basis.", "shared_terms": "Every method's value includes the same spin–orbit shift, from two-component X2C with Boettger's screening, in a split-valence basis, with 30% exact and 70% non-collinear Slater exchange, whose spin part is scaled where a transition metal's spin would otherwise change. In tests that scaling itself lowered a state by up to 0.14 eV (2% of an ionisation energy), and which states had it isn't recorded. The shift can also miss much of a degenerate level's lowering, which matters most in small radicals of heavy metals. Adiabatic values and thresholds are for 0 K, with the same unscaled zero-point energies. Vertical ones have none. An affinity is positive where the anion lies below the neutral."}, "checks_against_measurements": ["On 24 measured vertical ionisation energies of transition metals' compounds (d⁰ and d¹⁰ halides and oxides, metallocenes and two carbonyls), ωB97M-V is off by a mean of 0.22 eV (2.3%), which passes the limit of 5% that was set beforehand, as do its trends. It had no case like this one, so this counts as unchecked.", "On 23 measured adiabatic ionisation energies of transition metals' compounds (small oxides, carbonyls, Cp compounds and three monofluorides), ωB97M-V is off by a mean of 0.22 eV (2.9%), which passes the limit of 5% that was set beforehand, as do its trends. It had no case like this one, so this counts as unchecked.", "On 36 measured adiabatic electron affinities of transition metals' compounds (mostly oxides and carbonyls, with only two halides), ωB97M-V is off by a mean of 0.20 eV (9.8%), which passes the limit of 12% that was set beforehand, as do its trends. It had no case like this one, so this counts as unchecked.", "On 14 measured vertical detachment energies (two thirds of them of metal halides' closed-shell anions), ωB97M-V is off by a mean of 0.13 eV (2.7%), but that is too few to judge. It gave no value for 1 more. Its mean signed error is -2.0%, and its largest is 0.22 eV. Its differences between related molecules are 17% off, and 5 of the 5 that are clearly not zero have the right sign. The other methods' mean errors are PBE0-D3(BJ) 11.1% on 14, r²SCAN-D4 15.0% on 14, B2GP-PLYP-D3(BJ) 5.4% on 14, CCSD(T) 1.2% on 14.", "On 16 measured thresholds of dissociative ionisation (of halomethanes, three hydrides and three carbonyls), ωB97M-V is off by a mean of 0.25 eV (2.1%), which passes the limit of 3% that was set beforehand, as do its trends. It had no case like this one, so this counts as unchecked.", "Vertical affinities and the other thresholds have no check of their own."], "check_of_the_search": "120 of these molecules, of up to 25 atoms, were drawn at random and calculated again from other starts, with twice the search. Of 63 main-group ones, 59 kept their ionisation energies and adiabatic affinity within 0.05 eV (about 0.5% of an ionisation energy), and in 1 a value changed by over 0.2 eV or only one search found the ion. Of 57 with a transition metal, 54 kept their ionisation energies and adiabatic affinity within 0.05 eV (about 0.5% of an ionisation energy), and in none a value changed by over 0.2 eV or only one search found the ion.", "check_in_a_second_code": "Psi4 1.11 repeated ωB97M-V's single points for 56 small molecules drawn at random, from its own first guess and with no search for the electronic state. Of 99 adiabatic ionisation energies and affinities, 88 agree within 0.02 eV (about 0.2% of an ionisation energy, or 1% of an affinity), and 9 differ by over 0.1 eV. In 8 of those Psi4's total energies are the higher, as they would be if it stopped in a higher state. The median difference is 0.3 meV. ", "doubts": ["One determinant may give only part of the spin–orbit lowering of the free Lu, so thresholds that produce it may be too high.", "Some of these results are doubtful; see the notes after them."], "ionisation": {"vertical_ionisation_energy": {"eV": {"ωB97M-V": 6.89, "PBE0-D3(BJ)": 6.97, "r²SCAN-D4": 6.93, "B2GP-PLYP-D3(BJ)": 6.86, "CCSD(T)": 6.79}, "agreement": "They agree on its sign, and span 0.18 eV (3% of ωB97M-V's).", "of_which_eV": {"spin–orbit": 0.01}}, "adiabatic_ionisation_energy": {"eV": {"ωB97M-V": 6.87, "PBE0-D3(BJ)": 6.95, "r²SCAN-D4": 6.91, "B2GP-PLYP-D3(BJ)": 6.88, "CCSD(T)": 6.84}, "agreement": "They agree on its sign, and span 0.11 eV (2% of ωB97M-V's).", "of_which_eV": {"zero-point": 0.0, "spin–orbit": 0.01}}, "the_ion's_relaxation_from_the_neutral's_structure_in_ωB97M-V_eV": -0.02, "the_orbital_that_is_emptied_in_ωB97M-V": {"percent_on": {"Lu 6s": 75, "S 3p": 9, "Lu 5d": 5, "beyond the free atoms' filled and partly filled shells": 10}, "rms_radius_Å": 2.1, "without_that_electron_it_is_a": "singlet"}}, "attachment": {"vertical_electron_affinity": {"eV": {"ωB97M-V": 1.92, "PBE0-D3(BJ)": 1.7, "r²SCAN-D4": 1.6, "B2GP-PLYP-D3(BJ)": 1.73, "CCSD(T)": 1.87}, "agreement": "They agree on its sign, and span 0.32 eV (17% of ωB97M-V's).", "of_which_eV": {"spin–orbit": 0.01}}, "adiabatic_electron_affinity": {"eV": {"ωB97M-V": 2.0, "PBE0-D3(BJ)": 1.77, "r²SCAN-D4": 1.65, "B2GP-PLYP-D3(BJ)": 1.82, "CCSD(T)": 1.98}, "agreement": "They agree on its sign, and span 0.35 eV (18% of ωB97M-V's).", "of_which_eV": {"zero-point": 0.0, "spin–orbit": 0.0}}, "anion's_vertical_detachment_energy": {"eV": {"ωB97M-V": 2.02, "PBE0-D3(BJ)": 1.8, "r²SCAN-D4": 1.69, "B2GP-PLYP-D3(BJ)": 1.82, "CCSD(T)": 1.97}, "agreement": "They agree on its sign, and span 0.33 eV (16% of ωB97M-V's).", "of_which_eV": {"spin–orbit": 0.01}}, "the_ion's_relaxation_from_the_neutral's_structure_in_ωB97M-V_eV": -0.08, "the_extra_electron's_orbital_in_the_relaxed_anion_in_ωB97M-V": {"percent_on": {"Lu 6s": 65, "S 3p": 17, "beyond the free atoms' filled and partly filled shells": 13}, "rms_radius_Å": 2.5, "without_that_electron_it_is_a": "doublet"}}, "breaking": {"a_threshold_is": "The least energy that an electron has to bring, for two parts at rest in their lowest forms. An ion can appear later than that, since no barrier or rate of breaking is calculated, and attachment happens only at the molecule's resonances, which aren't calculated either. A negative threshold means that the step gives out energy. To break a bond into neutrals or an ion pair, an electron usually has to excite the molecule first, which can take several eV more than the energy given. Only the breaks that are listed were calculated, and another, such as one within a ligand or the loss of H2 or HX, may need less.", "breaks": [{"parts": [{"species": "Lu", "name": "lutetium atom", "spins": {"Lu": "doublet", "Lu⁺": "singlet"}, "in_ωB97M-V_eV": {"adiabatic ionisation energy": 5.27}, "notes": ["The lowest form found of Lu⁻ doesn't hold its electron in ωB97M-V."]}, {"species": "S", "name": "sulfur atom", "spins": {"S": "triplet", "S⁺": "quartet", "S⁻": "doublet"}, "in_ωB97M-V_eV": {"adiabatic ionisation energy": 10.38, "adiabatic electron affinity": 2.13}}], "thresholds": [{"bond dissociation energy at 0 K": "LuS → Lu + S", "eV": {"ωB97M-V": 4.99, "PBE0-D3(BJ)": 5.26, "r²SCAN-D4": 5.45, "B2GP-PLYP-D3(BJ)": 5.25, "CCSD(T)": 5.04}, "agreement": "They agree on its sign, and span 0.46 eV (9% of ωB97M-V's).", "of_which_eV": {"zero-point": -0.03, "spin–orbit": -0.12}}, {"dissociative ionisation": "e⁻ + LuS → Lu⁺ + S + 2 e⁻", "eV": {"ωB97M-V": 10.26, "PBE0-D3(BJ)": 10.81, "r²SCAN-D4": 11.33, "B2GP-PLYP-D3(BJ)": 10.4, "CCSD(T)": 10.25}, "agreement": "They agree on its sign, and span 1.08 eV (11% of ωB97M-V's).", "of_which_eV": {"zero-point": -0.03, "spin–orbit": 0.03}, "dissociation_energy_of_LuS⁺_into_these_in_ωB97M-V_eV": 3.39}, {"dissociative ionisation": "e⁻ + LuS → Lu + S⁺ + 2 e⁻", "eV": {"ωB97M-V": 15.37, "PBE0-D3(BJ)": 15.66, "r²SCAN-D4": 15.82, "B2GP-PLYP-D3(BJ)": 15.51, "CCSD(T)": 15.29}, "agreement": "They agree on its sign, and span 0.53 eV (3% of ωB97M-V's).", "of_which_eV": {"zero-point": -0.03, "spin–orbit": -0.11}, "dissociation_energy_of_LuS⁺_into_these_in_ωB97M-V_eV": 8.5}, {"dissociative attachment": "e⁻ + LuS → Lu + S⁻", "eV": {"ωB97M-V": 2.86, "PBE0-D3(BJ)": 3.19, "r²SCAN-D4": 3.32, "B2GP-PLYP-D3(BJ)": 3.24, "CCSD(T)": 3.02}, "agreement": "They agree on its sign, and span 0.46 eV (16% of ωB97M-V's).", "of_which_eV": {"zero-point": -0.03, "spin–orbit": -0.13}, "dissociation_energy_of_LuS⁻_into_these_in_ωB97M-V_eV": 4.86}, {"ion pair": "e⁻ + LuS → Lu⁺ + S⁻ + e⁻", "eV": {"ωB97M-V": 8.13, "PBE0-D3(BJ)": 8.74, "r²SCAN-D4": 9.2, "B2GP-PLYP-D3(BJ)": 8.39, "CCSD(T)": 8.22}, "agreement": "They agree on its sign, and span 1.07 eV (13% of ωB97M-V's).", "of_which_eV": {"zero-point": -0.03, "spin–orbit": 0.01}}]}], "notes": ["In ωB97M-V the lowest dissociative ionisation here is e⁻ + LuS → Lu⁺ + S + 2 e⁻, at 10.26 eV. It's the lowest in the other methods too."]}, "structures": [{"species": "LuS", "spin": "doublet", "⟨S²⟩_in_ωB97M-V": 0.75, "starts_relaxed": {"by the learned potential": 8, "by DFT": 3}, "in_ωB97X-D3(BJ)": {"parts": [{"part": "Lu", "count": 1, "Hirshfeld_charge_e": 0.57, "Hirshfeld_spin": 0.91}, {"part": "S", "count": 1, "distances_Å": {"Lu–S": 2.237}, "Hirshfeld_charge_e": -0.57, "Hirshfeld_spin": 0.09}], "zero_point_energy_eV": 0.03, "harmonic_wavenumbers_cm⁻¹": "488", "atoms_Å": "Lu 0.000 0.000 0.000; S -1.756 0.586 1.255"}}, {"species": "LuS⁺", "spin": "singlet", "spins_relaxed": ["singlet", "triplet"], "starts_relaxed": {"by DFT": 5}, "in_ωB97X-D3(BJ)": {"parts": [{"part": "Lu", "count": 1, "Hirshfeld_charge_e": 1.33}, {"part": "S", "count": 1, "distances_Å": {"Lu–S": 2.174}, "Hirshfeld_charge_e": -0.33}], "zero_point_energy_eV": 0.034, "harmonic_wavenumbers_cm⁻¹": "544", "atoms_Å": "Lu 0.000 0.000 0.000; S -1.728 0.514 1.214"}}, {"species": "LuS⁻", "spin": "singlet", "spins_relaxed": ["singlet", "triplet"], "starts_relaxed": {"by DFT": 5}, "in_ωB97X-D3(BJ)": {"parts": [{"part": "Lu", "count": 1, "Hirshfeld_charge_e": -0.2}, {"part": "S", "count": 1, "distances_Å": {"Lu–S": 2.312}, "Hirshfeld_charge_e": -0.8}], "zero_point_energy_eV": 0.027, "harmonic_wavenumbers_cm⁻¹": "434", "atoms_Å": "Lu 0.000 0.000 0.000; S -1.838 0.547 1.291"}}], "notes_on_the_results": {"doubts": ["The spin–orbit shift, which is only rough for a transition metal's ions, is 0.13 eV for e⁻ + LuS → Lu + S⁻ (and over 0.1 eV for 2 more thresholds)."]}, "run_times": ["search over shapes, conformers and spins, with the learned potential OrbMol-v2 (2 atoms): 10 s on 4 vCPUs (AMD EPYC).", "ωB97X-D3(BJ) relaxations of a neutral species, with its vibrations, and its single points in four functionals and with spin–orbit coupling, and its ions at that structure, its Hartree–Fock orbitals and its dipole in small fields, in PySCF, 3 runs (1 to 2 atoms): 23 to 471 s each on 4 vCPUs (AMD EPYC).", "CCSD(T) in a quadruple-zeta basis, in PySCF, 8 runs (1 to 2 atoms): 6 to 201 s each on 4 vCPUs (AMD EPYC).", "ωB97X-D3(BJ) relaxations of a cation, with its vibrations, and its single points in four functionals and with spin–orbit coupling, in PySCF, 3 runs (1 to 2 atoms): 10 to 253 s each on 4 vCPUs (AMD EPYC).", "ωB97X-D3(BJ) relaxations of an anion, with its vibrations, and its single points in four functionals and with spin–orbit coupling, in PySCF, 2 runs (1 to 2 atoms): 16 to 309 s each on 4 vCPUs (AMD EPYC).", "ωB97X-D3(BJ) relaxations of an anion, in PySCF (1 atoms): 185 s on 4 vCPUs (AMD EPYC)."]}